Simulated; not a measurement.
{"formula": "ZrTi3Bi2", "space_group": "C2/m", "property": "orbital make-up of the electronic states", "method": {"name": "r²SCAN, with Löwdin's projections of the states", "program": "our DFT code", "known_error": "In our tests on 61 crystals, our DFT code and VASP agreed within 0.05 eV on a centre and 1 point on a share nine times in ten, but another choice of orbitals often changes a share by 10 to 60% of itself, and typically moves a centre by 0.1 eV, or by 0.3 for an early metal's d and 0.7 for a metal's p."}, "notes": ["Our DFT code projects the states on free atoms' orbitals, made orthogonal by Löwdin's method, and our own script averages over energy, so counts and shares are approximate.", "A shell's centre is the mean energy of the middle 80% of its filled states, over all its element's atoms, and its marks are the means around their 10% and 90% points. Its count includes its share of the bonds, so a formally empty shell has one too.", "Energies are from the Fermi level, and states are counted down to −17 eV. A shell may have gaps between its marks, so its centre is a mean and needn't be a level. Weight in a distant band can pull a mark far out, and the centre too.", "Densities of states are of both spins, and are converged to about 5%, except beside narrow peaks and in dips. Those at the Fermi level are averaged over about 0.1 eV, so beside a steep edge they take in its tail.", "The rest of the states lies in shells that aren't named, such as most elements' outer s, or in no orbital, as between the atoms. Most metals' empty p shells aren't projected on, so their neighbours' counts and shares take in part of that weight.", "These states are calculated without spin–orbit coupling, which would split Bi 6p.", "The remaining notes are on the crystal's structure and ground state.", "r²SCAN can give a metal moments that are too large, or that the real one lacks, and can choose the wrong order."], "caution": "The crystal's structure or ground state is in some doubt; see the notes after the results.", "structure": {"cell": {"a": 17.435, "b": 3.792, "c": 10.211, "beta": 122.89}, "sites": [["Zr", "4i", 0.1108, 0, 0.0676], ["Ti", "4i", 0.0432, 0, 0.6767], ["Ti", "4i", 0.3247, 0, 0.0969], ["Ti", "4i", 0.4086, 0, 0.4673], ["Bi", "4i", 0.2308, 0, 0.7478], ["Bi", "4i", 0.4726, 0, 0.8028]], "relaxed_in": "r²SCAN", "starting_structure": "a calculated one from the Alexandria database"}, "values": {"filled_shells": {"Zr 4d": {"electrons_per_atom": 3.2, "centre_eV": -1.96, "lower_mark_eV": -5.7, "upper_mark_eV": -0.4}, "Ti 3d": {"electrons_per_atom": 2.9, "centre_eV": -1.27, "lower_mark_eV": -3.3, "upper_mark_eV": -0.3}, "Bi 6s": {"electrons_per_atom": 1.7, "centre_eV": -11.57, "lower_mark_eV": -12.2, "upper_mark_eV": -9.0}, "Bi 6p": {"electrons_per_atom": 3.7, "centre_eV": -3.25, "lower_mark_eV": -4.9, "upper_mark_eV": -1.4}}, "states_at_the_fermi_level_per_eV_per_atom": 0.5, "mean_states_per_eV_per_atom_in_ranges_from_the_fermi_level": {"−1.5 to 0 eV": 1.02, "−0.3 to 0 eV": 0.68, "0 to 0.3 eV": 0.6, "0 to 1.5 eV": 1.0}, "shares_at_the_fermi_level_percent": {"Ti 3d": 64, "Zr 4d": 22, "Bi 6p": 8, "Bi 6s": 1, "the rest": 6}, "states_at_the_fermi_level_per_eV_per_atom_of_its_element": {"Zr 4d": 0.67, "Ti 3d": 0.64, "Bi 6s": 0.009, "Bi 6p": 0.12}}, "ground_state": {"method": "r²SCAN", "program": "our DFT code", "energy_above_hull_meV_per_atom": 103, "magnetic_order": "antiferromagnetic"}, "notes_on_the_results": {"notes": ["Within 1.5 eV of the Fermi level the density of states, per eV and atom and averaged over about 0.1 eV, is highest (1.46) at −1.25 eV. It stays above half of that from −1.48 to −0.18 eV. Within 1.5 eV of the Fermi level it is lowest (0.49) at +0.05 eV.", "The remaining notes are on the crystal's structure and ground state.", "In its magnetic order, a distortion strains the crystal by up to 0.3% and shifts atoms by up to 0.06 Å, which is averaged out in the structure that is given."]}, "run_times": {"this_property": ["Our DFT code, r²SCAN single point with density of states (24 atoms, 100 k-points, 576-point k-mesh for the density of states, spin-polarised): 7.3 min on 16 vCPUs (Intel Xeon)."]}}